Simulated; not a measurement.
{"material": "amorphous SiO₂/largely crystalline HfO₂ with an oxide layer of 50% Ta and 50% Y", "family": "dipole layers between amorphous silica and largely crystalline hafnia", "design": {"dopant": "Y", "codopant": "Ta", "share": 50}, "added_cations_1e14_per_cm2": {"Ta": 3.63, "Y": 3.63}, "method": "Learned potentials made this structure. NEP89 quenched the two films, and PET-MAD relaxed them, and then, with every mass set to 25 u, melted the middle of the stack at 5000 K, held it at 3200 K for 4.5 ps, cooled it to 1400 K in 9 ps and then to 100 K, and relaxed it. r²SCAN at 500 eV (PAW, Γ point, dipole correction) then relaxed it for up to 12 steps, towards 0.12 eV/Å. Atoms tagged 0 stayed where the potentials put them, and those tagged 2 moved as one body. The undoped stacks' and crystalline oxides' values were calculated beforehand in the DFT code, with the same PAW files. A threshold shift is the vacuum step of a blank, which is the same stack with a layer of HfO₂, less this stack's.", "check_against_measurements": "This method missed its check: for six elements, differences between mean shifts were 0.32 V off, where 0.25 was allowed and predicting no change gives 0.44. That supports a large change's direction, and not its size. The other quantities are unchecked. Measured with Y alone, in other stacks: −0.14 V for 0.1 nm of its oxide, and −0.22 V for 0.7 nm (Zheng et al., IEEE Transactions on Electron Devices, 2022).", "limits": "There is no silicon channel, gate metal or fixed charge, and the layer was put at the interface by hand. The potentials have no explicit long-range electrostatics. PET-MAD's energies favour large dipoles more than r²SCAN's do, so it probably exaggerates differences between layers. The slab's free faces can set its gap. The melt's height is fixed by an assumed volume for each oxide, which the added thickness mostly repeats.", "note": "This is one small glass. Its step scatters from glass to glass by 0.6 to 1.2 V, depending on the layer, so only the mean of many is a prediction. A state's shares are as the DFT code divides it among the atoms, and another division would give other shares.", "zero_of_the_shifts": "The blank only adds HfO₂ to HfO₂, which should shift nothing, yet its vacuum step lies 0.26 ± 0.05 V from that of the stack with no layer, for an unknown cause. So the zero of these shifts is unsure by about that much, and those from the blank were mostly more negative than the measured ones. This layer's mean shift is negative from the blank and positive from the stack with no layer, so the calculation doesn't show which way it moves a threshold.", "threshold_shift_of_all_cells_V": {"mean": -0.255, "standard_error": 0.076, "cells": 125, "mean_from_the_stack_with_no_layer": 0.014}, "r2SCAN": {"vacuum_step_hafnia_less_silica_eV": -0.488, "slab_gap_eV": 3.725, "highest_filled_state_shares": {"Si": 0.0, "O": 0.95, "Hf": 0.05, "Ta": 0.0, "Y": 0.01}, "lowest_empty_state_shares": {"Si": 0.02, "O": 0.34, "Hf": 0.01, "Ta": 0.61, "Y": 0.02}, "threshold_shift_V": -0.908, "largest_force_left_eV_per_angstrom": 0.1, "dopants": {"Ta": {"effective_coordination_number": 4.52, "oxygen_bond_angstrom": 1.905, "share_of_its_oxygens_on_Si": 0.44, "share_of_its_oxygens_on_Hf": 0.19}, "Y": {"effective_coordination_number": 5.57, "oxygen_bond_angstrom": 2.279, "share_of_its_oxygens_on_Si": 0.24, "share_of_its_oxygens_on_Hf": 0.67}}, "Si_O_Si_bridges": 42, "oxygens_on_one_Si": 12, "O_O_bonds": 0}, "structure_from_the_learned_potentials": {"cell_angstrom": [10.5, 10.5, 29.0], "elements": "Si O O Si O O O O O O O O O O Si O O O O Si O Si O Si O O O Si O O Si O Si Si O O O O O Si O O Si Si Si Si Si O O O O O O Si Si O O O Si Si Si Si O O O O O O Si Si O O O O Hf O O Hf Hf O O Hf O O O O O Hf Hf O O Hf Hf O O Hf O O O O O Hf O O O Hf Hf Hf O O Hf O O O Hf O O O O O O O O Hf O Hf Hf Hf Hf O O O O O O O O Hf Hf Hf Hf O O O O O O Ta O Y Y Ta Ta Ta O O O O O Y O O O O O O Y O", "tags": "100111110011010010000000101011011001100100010100000110010011110011111001221221222221111112221121211121212221121212221122112211212111221212221111111111111111111111111111", "positions_angstrom": [[5.478, 5.395, 9.776], [6.033, 1.217, 6.137], [3.886, 8.082, 8.453], [3.132, 4.808, 11.858], [0.453, 2.604, 10.98], [9.931, 4.507, 14.183], [0.03, 1.066, 8.851], [5.836, 6.858, 10.378], [4.447, 2.524, 7.864], [1.002, 2.716, 5.1], [3.509, 3.305, 12.382], [7.686, 2.188, 11.393], [8.086, 0.843, 7.823], [1.34, 8.139, 9.529], [3.244, 1.565, 8.393], [6.092, 9.52, 7.669], [1.498, 4.884, 11.742], [9.304, 9.105, 7.872], [6.905, 5.936, 5.866], [1.547, 9.244, 5.704], [5.449, 5.414, 8.116], [9.769, 4.477, 8.333], [0.288, 3.91, 7.232], [2.596, 6.413, 5.827], [9.2, 9.677, 13.203], [10.462, 9.365, 5.425], [9.38, 9.78, 10.109], [6.982, 0.121, 6.839], [4.106, 6.309, 15.965], [6.622, 4.382, 10.322], [2.14, 1.703, 5.715], [9.162, 4.406, 11.463], [5.07, 9.437, 13.866], [4.805, 9.402, 8.64], [7.857, 9.764, 5.771], [8.759, 3.421, 9.113], [1.172, 10.405, 10.928], [8.753, 5.523, 7.642], [1.642, 5.239, 5.229], [7.87, 5.61, 16.74], [5.622, 3.816, 5.964], [9.032, 7.354, 5.808], [8.516, 5.862, 6.078], [8.996, 8.261, 12.456], [4.952, 2.414, 6.313], [1.009, 1.345, 10.151], [9.152, 8.893, 6.236], [4.192, 6.049, 5.807], [2.104, 0.169, 5.163], [2.278, 7.878, 5.122], [9.487, 4.816, 5.218], [2.554, 1.799, 9.818], [9.084, 7.051, 13.534], [5.515, 5.344, 6.48], [2.284, 7.912, 8.204], [5.484, 9.405, 10.131], [2.138, 6.531, 7.382], [2.01, 1.713, 7.351], [9.269, 0.042, 8.658], [0.346, 9.052, 10.466], [0.216, 4.23, 10.968], [8.01, 3.542, 10.593], [3.814, 0.082, 8.231], [1.738, 9.137, 7.307], [0.268, 4.973, 9.516], [7.617, 8.344, 11.595], [4.012, 5.052, 10.497], [8.975, 1.153, 18.74], [6.048, 8.249, 11.155], [0.465, 4.179, 5.642], [3.65, 2.209, 5.365], [5.239, 8.49, 12.526], [7.206, 10.157, 23.834], [1.958, 3.146, 23.851], [10.367, 10.194, 18.062], [1.959, 10.15, 23.839], [4.402, 6.643, 23.9], [2.403, 8.28, 19.693], [5.831, 3.146, 22.359], [9.646, 3.15, 23.897], [7.206, 3.153, 23.827], [0.586, 10.151, 22.367], [9.648, 6.653, 23.891], [0.794, 4.685, 18.247], [8.441, 6.605, 19.963], [8.444, 3.275, 20.035], [3.42, 4.54, 17.917], [9.911, 3.085, 18.699], [7.29, 4.99, 19.768], [1.958, 6.653, 23.849], [4.402, 3.14, 23.895], [0.588, 3.152, 22.376], [2.179, 4.832, 19.77], [5.893, 4.636, 18.292], [9.971, 4.9, 22.082], [7.304, 1.445, 19.773], [1.994, 8.398, 21.887], [0.798, 10.28, 20.186], [7.371, 1.843, 15.107], [1.62, 5.471, 15.308], [7.243, 8.4, 21.882], [4.761, 3.0, 18.593], [9.969, 8.402, 22.076], [0.957, 6.6, 20.269], [1.998, 4.903, 21.894], [8.501, 8.401, 23.464], [3.25, 1.393, 23.472], [3.416, 10.156, 17.289], [3.243, 10.19, 19.411], [7.244, 4.908, 21.878], [2.134, 1.376, 19.781], [4.401, 10.143, 23.898], [3.387, 6.459, 19.619], [9.647, 10.151, 23.89], [8.497, 1.401, 23.461], [7.241, 1.401, 21.876], [3.34, 1.726, 17.845], [5.95, 6.751, 19.946], [9.97, 1.404, 22.077], [4.715, 1.394, 22.076], [9.27, 10.293, 16.335], [9.328, 6.476, 16.305], [4.72, 4.897, 22.084], [3.25, 8.393, 23.473], [5.969, 3.03, 20.26], [4.734, 6.369, 17.968], [8.498, 4.9, 23.464], [6.808, 0.158, 16.462], [5.832, 10.146, 22.365], [0.742, 3.149, 20.284], [4.681, 0.473, 13.308], [3.323, 3.102, 20.066], [1.994, 1.405, 21.888], [4.718, 8.394, 22.082], [6.721, 9.3, 17.822], [7.208, 6.652, 23.843], [3.544, 2.846, 15.216], [0.589, 6.651, 22.372], [5.837, 6.647, 22.37], [3.253, 4.894, 23.478], [7.254, 8.397, 19.558], [3.809, 8.626, 14.556], [6.568, 9.693, 14.477], [9.602, 1.762, 13.89], [4.852, 0.153, 16.09], [1.845, 1.131, 13.771], [3.831, 8.244, 17.927], [10.34, 6.246, 14.722], [6.274, 1.644, 18.002], [1.978, 3.423, 16.656], [10.079, 6.799, 18.611], [3.45, 1.912, 13.67], [2.977, 6.836, 14.645], [8.895, 3.062, 15.072], [6.439, 10.159, 20.284], [0.874, 1.68, 18.21], [3.444, 5.924, 13.046], [1.086, 8.392, 18.241], [9.105, 8.827, 18.894], [0.268, 10.323, 14.71], [1.14, 7.746, 14.468], [10.358, 8.008, 11.587], [1.587, 10.268, 16.498], [8.571, 4.839, 18.037], [7.642, 4.544, 15.568], [6.773, 6.679, 17.182], [7.738, 0.818, 13.096], [10.024, 2.962, 16.51]]}, "structure_after_r2SCAN": {"cell_angstrom": [10.5, 10.5, 29.0], "elements": "Si O O Si O O O O O O O O O O Si O O O O Si O Si O Si O O O Si O O Si O Si Si O O O O O Si O O Si Si Si Si Si O O O O O O Si Si O O O Si Si Si Si O O O O O O Si Si O O O O Hf O O Hf Hf O O Hf O O O O O Hf Hf O O Hf Hf O O Hf O O O O O Hf O O O Hf Hf Hf O O Hf O O O Hf O O O O O O O O Hf O Hf Hf Hf Hf O O O O O O O O Hf Hf Hf Hf O O O O O O Ta O Y Y Ta Ta Ta O O O O O Y O O O O O O Y O", "tags": "100111110011010010000000101011011001100100010100000110010011110011111001221221222221111112221121211121212221121212221122112211212111221212221111111111111111111111111111", "positions_angstrom": [[5.444, 5.4, 9.766], [6.033, 1.217, 6.137], [3.886, 8.082, 8.453], [3.107, 4.816, 11.804], [0.419, 2.578, 10.957], [9.933, 4.559, 14.029], [0.048, 1.054, 8.827], [5.77, 6.865, 10.373], [4.447, 2.524, 7.864], [1.002, 2.716, 5.1], [3.536, 3.341, 12.349], [7.612, 2.159, 11.265], [8.086, 0.843, 7.823], [1.34, 8.134, 9.524], [3.244, 1.565, 8.393], [6.092, 9.52, 7.669], [1.472, 4.85, 11.721], [9.304, 9.105, 7.872], [6.905, 5.936, 5.866], [1.547, 9.244, 5.704], [5.449, 5.414, 8.116], [9.769, 4.477, 8.333], [0.288, 3.91, 7.232], [2.596, 6.413, 5.827], [9.146, 9.701, 13.101], [10.462, 9.365, 5.425], [9.372, 9.804, 10.1], [6.982, 0.121, 6.839], [4.055, 6.388, 15.786], [6.604, 4.406, 10.294], [2.14, 1.703, 5.715], [9.118, 4.365, 11.424], [5.009, 9.508, 13.815], [4.805, 9.402, 8.64], [7.857, 9.764, 5.771], [8.743, 3.411, 9.063], [1.166, 10.391, 10.922], [8.753, 5.523, 7.642], [1.642, 5.239, 5.229], [7.767, 5.705, 16.53], [5.622, 3.816, 5.964], [9.032, 7.354, 5.808], [8.516, 5.862, 6.078], [8.934, 8.28, 12.378], [4.952, 2.414, 6.313], [1.007, 1.33, 10.142], [9.152, 8.893, 6.236], [4.192, 6.049, 5.807], [2.104, 0.169, 5.163], [2.278, 7.878, 5.122], [9.487, 4.816, 5.218], [2.548, 1.796, 9.813], [8.96, 7.058, 13.43], [5.515, 5.344, 6.48], [2.284, 7.912, 8.204], [5.45, 9.428, 10.132], [2.138, 6.531, 7.382], [2.01, 1.713, 7.351], [9.274, 0.05, 8.648], [0.332, 9.05, 10.445], [0.183, 4.2, 10.964], [7.972, 3.531, 10.527], [3.814, 0.082, 8.231], [1.738, 9.137, 7.307], [0.248, 4.966, 9.522], [7.568, 8.379, 11.508], [3.964, 5.043, 10.426], [8.834, 1.257, 18.549], [5.991, 8.255, 11.143], [0.465, 4.179, 5.642], [3.65, 2.209, 5.365], [5.201, 8.493, 12.516], [7.066, 10.267, 23.629], [1.818, 3.256, 23.646], [10.236, 10.294, 17.895], [1.818, 10.261, 23.634], [4.261, 6.753, 23.695], [2.262, 8.367, 19.486], [5.69, 3.256, 22.155], [9.505, 3.26, 23.692], [7.065, 3.264, 23.622], [0.445, 10.262, 22.162], [9.507, 6.764, 23.686], [0.653, 4.782, 18.044], [8.299, 6.704, 19.781], [8.304, 3.381, 19.845], [3.278, 4.642, 17.728], [9.771, 3.192, 18.512], [7.158, 5.093, 19.566], [1.817, 6.764, 23.645], [4.261, 3.251, 23.69], [0.447, 3.263, 22.171], [2.039, 4.933, 19.57], [5.759, 4.735, 18.095], [9.83, 5.011, 21.877], [7.164, 1.559, 19.581], [1.854, 8.509, 21.683], [0.646, 10.4, 19.965], [7.262, 1.938, 14.9], [1.568, 5.564, 15.181], [7.102, 8.511, 21.678], [4.626, 3.105, 18.383], [9.828, 8.512, 21.871], [0.828, 6.702, 20.064], [1.857, 5.014, 21.69], [8.36, 8.512, 23.26], [3.11, 1.504, 23.268], [3.319, 10.246, 17.084], [3.102, 10.273, 19.212], [7.104, 5.019, 21.673], [2.007, 1.477, 19.579], [4.26, 10.254, 23.693], [3.258, 6.555, 19.436], [9.507, 10.262, 23.685], [8.357, 1.511, 23.256], [7.1, 1.512, 21.671], [3.21, 1.795, 17.668], [5.809, 6.871, 19.716], [9.829, 1.515, 21.872], [4.574, 1.505, 21.871], [9.132, 10.413, 16.152], [9.24, 6.564, 16.145], [4.579, 5.008, 21.88], [3.109, 8.503, 23.268], [5.822, 3.132, 20.051], [4.61, 6.469, 17.803], [8.357, 5.011, 23.26], [6.732, 0.255, 16.309], [5.691, 10.257, 22.16], [0.606, 3.257, 20.082], [4.72, 0.525, 13.157], [3.187, 3.203, 19.86], [1.854, 1.516, 21.683], [4.577, 8.505, 21.877], [6.536, 9.392, 17.639], [7.067, 6.763, 23.639], [3.548, 2.966, 15.157], [0.448, 6.762, 22.168], [5.696, 6.758, 22.165], [3.112, 5.005, 23.273], [7.118, 8.509, 19.38], [3.691, 8.742, 14.455], [6.526, 9.71, 14.41], [9.511, 1.805, 13.706], [4.744, 0.273, 15.849], [1.864, 1.238, 13.717], [3.676, 8.33, 17.724], [10.275, 6.312, 14.588], [6.143, 1.741, 17.801], [1.856, 3.483, 16.486], [9.931, 6.898, 18.426], [3.5, 1.963, 13.651], [2.904, 6.914, 14.5], [8.801, 3.148, 14.852], [6.303, 10.276, 20.082], [0.743, 1.801, 18.011], [3.41, 5.994, 12.918], [0.935, 8.474, 18.047], [8.953, 8.932, 18.685], [0.189, 10.447, 14.554], [1.051, 7.81, 14.326], [10.305, 7.991, 11.529], [1.466, 10.366, 16.36], [8.431, 4.923, 17.84], [7.562, 4.646, 15.345], [6.671, 6.763, 16.986], [7.636, 0.82, 12.974], [9.864, 3.028, 16.325]]}, "run_times": ["melt and quench of 2 cells with the learned potential PET-MAD, 64 runs (168 atoms): 2,266 to 6,217 s each on 4 vCPUs (AMD EPYC, Intel Xeon).", "r²SCAN relaxation, 128 runs (168 atoms): 132 to 744 s each on 16 vCPUs (AMD EPYC, Intel Xeon).", "HSE06 single point, 4 runs (168 atoms): 416 to 631 s each on 16 vCPUs (AMD EPYC)."]}